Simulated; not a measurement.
{"material": "Ti₂Pd on InGaAs₂(001)", "family": "metallic compounds on III–V and II–VI semiconductors", "design": {"semiconductor": "InGaAs2", "face": "(001)", "contact": "Ti2Pd"}, "name": "Ti₂Pd on InGaAs₂(001)", "semiconductor": "InGaAs2", "semiconductor_face": "(001)", "contact": "Ti2Pd", "contact_structure": "relaxed from COD 1522585", "contact_space_group": "I4/mmm", "spin": "none, so any magnetic order is left out", "terminating_element": null, "segregated_element": null, "method": "Periodic cells of alternating semiconductor and contact, each with two interfaces and its own orientation of the contact, which takes the strain. The learned potential PET-MAD chose each cell's endings and arrangement. Our DFT code then relaxed all but the semiconductor's middle in r²SCAN (PAW, 480 eV). A barrier joins r²SCAN's Fermi level to the bulk's HSE06 band edges through the electrostatic potential in that middle, with spin–orbit coupling in the valence edge. It and the interface energy are means of the cell's two interfaces. The interface energy is against the bulk semiconductor and the strained contact, whose strain energy is the learned potential's, at the chemical potentials given, which are in the middle of any range that is left free, and against the pure element for any added atoms. That with no reservoir has each cell at the potentials that favour it least, of those that the two crystals allow with the difference between the two mixed elements held as given. A relaxation has settled once its forces are under 0.12 eV/Å and the next step promises under 0.03 eV, or once they are under 0.35 eV/Å and two steps have gained under 0.03 eV.", "check_against_measurements": {"summary": "This method failed its comparison with measurements on such contacts. Against 47 published barriers of cleanly laid contacts on III–V crystals, nearly all pure metals and two on an antimony-covered face, it was 0.30 eV off (root mean square), and 0.19 eV too low on average. The difference between two contacts on one crystal was 0.22 eV off, which is worse than the 0.17 eV of predicting none, though the difference between two semiconductors under one metal did beat that. These compounds, the ordered alloys and interface energies are unchecked. So these values are this method's, and aren't known to be a real contact's.", "properties": {}}, "notes": ["arsenic's chemical potential is against its layers as r²SCAN relaxed them, which lie much further apart than in grey arsenic", "every interface is clean and at 0 K; the search lets the outer 3 to 4 Å of each crystal mix, which for a reactive metal can take up most or all of the contact, as that may be only 11 Å thick", "the search is short and can miss the lowest arrangement, and the barriers have no image lowering or band bending", "the k-mesh is shifted to leave out the zone's centre, so states at a band's very edge aren't sampled; a negative barrier means that the Fermi level lies in the band, and its size is rough", "VASP supplied the band edges' small steps from the k-mesh to the true extrema, and the spin–orbit shift", "the two mixed elements' chemical potentials differ as the energies of formation of InAs and GaAs do, or as nearly as the contact allows", "InGaAs₂ is an ordered crystal, which stands for the alloy with equal parts"], "caution": "Some of these results are doubtful; see the notes after them.", "electron_barrier_eV": -0.23, "hole_barrier_eV": 0.75, "hse06_band_gap_eV": 0.52, "interface_energy_J_per_m2": 0.19, "interface_energy_with_no_reservoir_J_per_m2": 0.83, "values_are": "means over the cells", "cells_without_a_result": 0, "barrier_standard_error_eV": 0.08, "barrier_standard_error_is": "from the 0.14 eV by which such a contact's cells usually scatter", "chemical_potentials_against_the_elements_eV": {"In": -0.36, "Ga": -0.49, "As": -0.36, "Ti": -0.35, "Pd": -0.7}, "cells": [{"contact_face": "(001)", "contact_strains_percent": [-0.2, -0.2], "area_angstrom2": 86.3, "formula": "As45Ga20In20Pd18Ti55", "electron_barrier_eV": -0.23, "hole_barrier_eV": 0.75, "interface_energy_J_per_m2": 0.2, "k_mesh": [4, 4, 1], "largest_force_eV_per_angstrom": 0.081, "relaxation_settled": true, "thickest_mixed_layer_angstrom": 2.6, "contact_atoms": 73, "contact_atoms_over_3.6_angstrom_from_the_semiconductors": 40, "structure_from_the_learned_potential": {"lattice_angstrom": [[4.154, 8.308, 0.0], [-8.308, 4.154, 0.0], [3.102, 2.4, 38.152]], "species": ["Ti", "Ti", "Ti", "Ti", "Ti", "Ti", "Ti", "Ti", "Ti", "Ti", "Ti", "Ti", "Ti", "Ti", "Ti", "Ti", "Ti", "Ti", "As", "As", "As", "As", "As", "Ti", "In", "In", "In", "In", "In", "As", "As", "As", "As", "As", "Ga", "Ga", "Ga", "Ga", "Ga", "As", "As", "As", "As", "As", "In", "In", "In", "In", "In", "As", "As", "As", "As", "As", "Ga", "Ga", "Ga", "Ga", "Ga", "As", "As", "As", "As", "As", "In", "In", "In", "In", "In", "As", "As", "As", "As", "As", "Ga", "Ga", "Ga", "Ga", "Ga", "As", "As", "As", "As", "As", "In", "In", "In", "In", "In", "As", "As", "As", "As", "As", "Ga", "Ga", "Ga", "Ti", "Ga", "Ga", "As", "As", "As", "As", "Ti", "Ti", "Ti", "Ti", "Ti", "Ti", "Ti", "Ti", "As", "Ti", "Ti", "Ti", "Ti", "Ti", "Ti", "Ti", "Ti", "Ti", "Pd", "Pd", "Pd", "Pd", "Pd", "Pd", "Pd", "Pd", "Pd", "Ti", "Ti", "Ti", "Ti", "Ti", "Ti", "Ti", "Ti", "Ti", "Ti", "Ti", "Ti", "Ti", "Ti", "Ti", "Ti", "Ti", "Ti", "Pd", "Pd", "Pd", "Pd", "Pd", "Pd", "Pd", "Pd", "Pd"], "cartesian_positions_angstrom": [[1.537, 7.91, -15.209], [-1.188, 2.434, -15.037], [-1.211, 9.249, -15.066], [-2.637, 6.485, -14.826], [-3.965, 10.615, -14.918], [-3.994, 3.806, -14.771], [0.149, 5.121, -14.815], [-6.656, 5.156, -14.733], [-5.314, 7.856, -14.664], [-0.67, 0.346, -13.4], [-3.226, 1.546, -13.326], [-1.908, 4.342, -13.106], [2.194, 6.025, -13.234], [-1.913, 11.149, -13.195], [-0.465, 7.364, -13.168], [0.789, 3.014, -13.038], [-3.022, 8.593, -13.027], [-4.604, 5.835, -12.838], [-3.993, 3.568, -12.007], [-6.981, 4.842, -11.969], [0.091, 5.185, -11.996], [-5.229, 8.211, -11.901], [1.766, 8.073, -11.58], [-4.204, 10.81, -11.358], [-2.128, 6.653, -10.704], [-1.587, 9.651, -10.684], [-1.914, 2.277, -10.493], [-6.192, 6.448, -9.944], [1.855, 6.14, -9.692], [-3.94, 10.392, -8.785], [-3.952, 6.211, -8.729], [0.13, 10.302, -8.766], [-0.067, 2.166, -8.607], [-0.376, 6.241, -8.531], [-4.163, 4.074, -7.386], [-4.088, 8.311, -7.33], [0.031, -0.005, -7.315], [-0.08, 4.187, -7.173], [0.027, 8.341, -7.258], [-6.205, 4.157, -5.969], [2.101, 4.163, -5.962], [2.114, 8.295, -5.936], [-2.16, 4.133, -5.896], [-2.058, 8.329, -5.917], [-2.077, 10.385, -4.323], [-6.231, 6.231, -4.323], [2.077, 6.231, -4.323], [-2.077, 2.077, -4.323], [-2.077, 6.231, -4.323], [-4.154, 2.077, -2.726], [-4.154, 6.231, -2.726], [-4.154, 10.385, -2.726], [0.0, 2.077, -2.726], [0.0, 6.231, -2.726], [-4.154, 4.154, -1.363], [-4.154, 8.308, -1.363], [0.0, 0.0, -1.363], [0.0, 4.154, -1.363], [0.0, 8.308, -1.363], [-6.231, 4.154, 0.0], [2.077, 4.154, 0.0], [2.077, 8.308, 0.0], [-2.077, 4.154, 0.0], [-2.077, 8.308, 0.0], [-2.077, 10.385, 1.597], [-6.231, 6.231, 1.597], [2.077, 6.231, 1.597], [-2.077, 2.077, 1.597], [-2.077, 6.231, 1.597], [-4.154, 2.077, 3.195], [-4.154, 6.231, 3.195], [-4.154, 10.385, 3.195], [0.0, 2.077, 3.195], [0.0, 6.231, 3.195], [-4.154, 4.154, 4.557], [-4.154, 8.308, 4.557], [0.0, 0.0, 4.557], [0.0, 4.154, 4.557], [0.0, 8.308, 4.557], [-6.25, 4.188, 5.918], [2.078, 4.26, 5.932], [2.085, 8.288, 5.996], [-2.069, 4.038, 5.923], [-2.071, 8.292, 5.926], [-1.999, 6.141, 7.412], [-6.332, 6.321, 7.432], [-2.091, 10.403, 7.469], [-1.98, 2.02, 7.634], [2.028, 6.262, 7.667], [-4.16, 6.217, 8.852], [-0.025, 10.313, 9.172], [-0.107, 6.041, 9.226], [0.106, 2.164, 9.271], [-4.11, 10.483, 9.314], [-4.574, 4.263, 10.257], [-3.706, 8.085, 10.341], [-0.729, 7.957, 10.647], [-2.041, 10.258, 10.747], [-7.441, 4.495, 10.787], [-0.027, 4.111, 10.985], [-5.708, 6.93, 12.082], [-2.923, 5.399, 12.112], [-1.601, 1.294, 12.135], [1.231, 6.828, 12.205], [-5.348, 4.435, 12.839], [3.61, 7.407, 12.997], [-3.411, 7.787, 13.027], [0.221, 9.034, 13.082], [-2.223, 3.35, 13.324], [0.492, 2.035, 13.297], [-0.859, 6.055, 13.388], [1.845, 4.751, 13.363], [-2.247, 10.267, 13.384], [-5.63, 6.772, 14.83], [-3.081, 5.448, 14.854], [-1.582, 1.214, 14.898], [1.252, 6.903, 14.941], [-4.41, 2.709, 15.009], [-7.077, 4.047, 14.994], [-4.277, 9.628, 15.023], [-1.583, 8.246, 15.062], [-0.189, 4.029, 15.151], [-3.697, 7.461, 16.637], [-0.94, 6.131, 16.594], [1.961, 4.711, 16.568], [-5.054, 4.776, 16.708], [-2.335, 3.364, 16.576], [0.571, 1.936, 16.594], [-2.262, 10.385, 16.803], [0.547, 8.955, 16.639], [3.318, 7.56, 16.678], [-1.582, 8.218, 18.192], [1.202, 6.806, 18.195], [-4.353, 9.591, 18.251], [-2.968, 5.425, 18.264], [-0.182, 4.045, 18.267], [-5.737, 6.828, 18.309], [-4.326, 2.706, 18.306], [-1.544, 1.315, 18.278], [-7.112, 4.101, 18.357], [-3.612, 7.546, 19.962], [-0.893, 6.184, 19.914], [1.907, 4.775, 19.997], [-5.021, 4.757, 20.077], [-2.264, 3.376, 20.019], [0.503, 2.006, 20.047], [-2.267, 10.262, 19.969], [0.475, 8.884, 19.916], [3.261, 7.482, 20.011], [-5.559, 6.899, 21.643], [-2.9, 5.567, 21.666], [-0.218, 4.256, 21.588], [-7.102, 3.907, 21.674], [-4.41, 2.554, 21.62], [-1.696, 1.171, 21.59], [-4.204, 9.576, 21.698], [-1.57, 8.229, 21.619], [1.101, 6.897, 21.62]]}, "structure_relaxed_in_r2scan": {"lattice_angstrom": [[4.154, 8.308, 0.0], [-8.308, 4.154, 0.0], [3.131, 2.381, 38.133]], "species": ["Ti", "Ti", "Ti", "Ti", "Ti", "Ti", "Ti", "Ti", "Ti", "Ti", "Ti", "Ti", "Ti", "Ti", "Ti", "Ti", "Ti", "Ti", "As", "As", "As", "As", "As", "Ti", "In", "In", "In", "In", "In", "As", "As", "As", "As", "As", "Ga", "Ga", "Ga", "Ga", "Ga", "As", "As", "As", "As", "As", "In", "In", "In", "In", "In", "As", "As", "As", "As", "As", "Ga", "Ga", "Ga", "Ga", "Ga", "As", "As", "As", "As", "As", "In", "In", "In", "In", "In", "As", "As", "As", "As", "As", "Ga", "Ga", "Ga", "Ga", "Ga", "As", "As", "As", "As", "As", "In", "In", "In", "In", "In", "As", "As", "As", "As", "As", "Ga", "Ga", "Ga", "Ti", "Ga", "Ga", "As", "As", "As", "As", "Ti", "Ti", "Ti", "Ti", "Ti", "Ti", "Ti", "Ti", "As", "Ti", "Ti", "Ti", "Ti", "Ti", "Ti", "Ti", "Ti", "Ti", "Pd", "Pd", "Pd", "Pd", "Pd", "Pd", "Pd", "Pd", "Pd", "Ti", "Ti", "Ti", "Ti", "Ti", "Ti", "Ti", "Ti", "Ti", "Ti", "Ti", "Ti", "Ti", "Ti", "Ti", "Ti", "Ti", "Ti", "Pd", "Pd", "Pd", "Pd", "Pd", "Pd", "Pd", "Pd", "Pd"], "cartesian_positions_angstrom": [[1.492, 7.915, -15.04], [-1.219, 2.423, -15.057], [-1.226, 9.259, -15.003], [-2.63, 6.542, -14.859], [-4.014, 10.641, -14.784], [-4.024, 3.782, -14.791], [0.133, 5.161, -14.755], [-6.731, 5.149, -14.728], [-5.375, 7.906, -14.648], [-0.703, 0.425, -13.323], [-3.253, 1.624, -13.275], [-1.95, 4.38, -13.181], [2.123, 5.97, -13.125], [-1.905, 11.168, -13.168], [-0.556, 7.377, -13.079], [0.731, 3.0, -13.034], [-3.053, 8.596, -13.006], [-4.629, 5.858, -12.965], [-3.994, 3.672, -11.938], [-6.984, 4.855, -11.892], [0.01, 5.138, -11.927], [-5.213, 8.153, -11.813], [1.68, 8.051, -11.603], [-4.205, 10.832, -11.453], [-2.218, 6.676, -10.696], [-1.598, 9.695, -10.663], [-1.76, 2.248, -10.629], [-6.157, 6.431, -9.912], [1.904, 6.077, -9.749], [-3.904, 10.39, -8.782], [-3.93, 6.189, -8.662], [0.208, 10.285, -8.801], [-0.062, 2.169, -8.586], [-0.327, 6.232, -8.544], [-4.151, 4.033, -7.386], [-4.077, 8.312, -7.321], [0.024, -0.023, -7.326], [-0.066, 4.202, -7.172], [0.054, 8.333, -7.283], [-6.204, 4.154, -5.962], [2.108, 4.159, -5.947], [2.12, 8.297, -5.924], [-2.151, 4.135, -5.886], [-2.037, 8.329, -5.911], [-2.077, 10.385, -4.323], [-6.231, 6.231, -4.323], [2.077, 6.231, -4.323], [-2.077, 2.077, -4.323], [-2.077, 6.231, -4.323], [-4.154, 2.077, -2.726], [-4.154, 6.231, -2.726], [-4.154, 10.385, -2.726], [0.0, 2.077, -2.726], [0.0, 6.231, -2.726], [-4.154, 4.154, -1.363], [-4.154, 8.308, -1.363], [0.0, 0.0, -1.363], [0.0, 4.154, -1.363], [0.0, 8.308, -1.363], [-6.231, 4.154, 0.0], [2.077, 4.154, 0.0], [2.077, 8.308, 0.0], [-2.077, 4.154, 0.0], [-2.077, 8.308, 0.0], [-2.077, 10.385, 1.597], [-6.231, 6.231, 1.597], [2.077, 6.231, 1.597], [-2.077, 2.077, 1.597], [-2.077, 6.231, 1.597], [-4.154, 2.077, 3.195], [-4.154, 6.231, 3.195], [-4.154, 10.385, 3.195], [0.0, 2.077, 3.195], [0.0, 6.231, 3.195], [-4.154, 4.154, 4.557], [-4.154, 8.308, 4.557], [0.0, 0.0, 4.557], [0.0, 4.154, 4.557], [0.0, 8.308, 4.557], [-6.245, 4.195, 5.91], [2.076, 4.266, 5.907], [2.084, 8.282, 5.98], [-2.068, 4.035, 5.899], [-2.065, 8.31, 5.922], [-1.981, 6.137, 7.396], [-6.345, 6.34, 7.433], [-2.073, 10.422, 7.496], [-1.958, 2.016, 7.631], [2.038, 6.251, 7.68], [-4.15, 6.28, 8.812], [0.011, 10.411, 9.146], [-0.102, 5.993, 9.226], [0.104, 2.158, 9.289], [-4.075, 10.532, 9.286], [-4.566, 4.317, 10.203], [-3.654, 8.139, 10.323], [-0.734, 7.934, 10.584], [-1.963, 10.181, 10.826], [-7.485, 4.425, 10.745], [-0.032, 4.083, 11.027], [-5.682, 6.906, 12.062], [-2.996, 5.407, 12.069], [-1.655, 1.275, 12.073], [1.287, 6.831, 12.144], [-5.499, 4.347, 12.699], [3.601, 7.437, 13.086], [-3.422, 7.825, 13.005], [0.176, 9.004, 13.052], [-2.23, 3.363, 13.271], [0.48, 2.006, 13.248], [-0.861, 6.049, 13.302], [1.835, 4.732, 13.33], [-2.271, 10.253, 13.402], [-5.632, 6.768, 14.803], [-3.099, 5.454, 14.794], [-1.611, 1.234, 14.856], [1.218, 6.889, 14.891], [-4.396, 2.72, 14.976], [-7.044, 4.052, 14.994], [-4.293, 9.601, 15.034], [-1.589, 8.23, 15.04], [-0.203, 4.034, 15.123], [-3.689, 7.452, 16.639], [-0.939, 6.127, 16.554], [1.923, 4.732, 16.555], [-5.03, 4.792, 16.744], [-2.326, 3.376, 16.552], [0.546, 1.943, 16.545], [-2.235, 10.338, 16.766], [0.52, 8.931, 16.624], [3.28, 7.559, 16.617], [-1.579, 8.206, 18.254], [1.19, 6.816, 18.217], [-4.346, 9.599, 18.253], [-2.951, 5.441, 18.286], [-0.191, 4.058, 18.276], [-5.745, 6.841, 18.292], [-4.331, 2.69, 18.303], [-1.557, 1.31, 18.258], [-7.118, 4.081, 18.319], [-3.648, 7.536, 19.983], [-0.883, 6.162, 19.961], [1.898, 4.768, 19.958], [-5.031, 4.762, 20.019], [-2.262, 3.366, 19.991], [0.5, 2.0, 20.009], [-2.269, 10.279, 19.973], [0.498, 8.901, 19.943], [3.262, 7.502, 19.978], [-5.643, 6.833, 21.652], [-2.956, 5.494, 21.663], [-0.199, 4.176, 21.582], [-7.101, 3.977, 21.669], [-4.4, 2.632, 21.649], [-1.625, 1.194, 21.572], [-4.247, 9.604, 21.687], [-1.584, 8.236, 21.662], [1.153, 6.884, 21.638]]}}, {"contact_face": "(001)", "contact_strains_percent": [-5.3, -5.3], "area_angstrom2": 69.0, "formula": "As36Ga16In16Pd24Ti50", "electron_barrier_eV": -0.3, "hole_barrier_eV": 0.82, "interface_energy_J_per_m2": 0.09, "rough_electron_barriers_at_the_semiconductors_upper_and_lower_faces_from_the_field_in_its_middle_eV": [-0.24, -0.36], "k_mesh": [4, 4, 1], "largest_force_eV_per_angstrom": 0.091, "relaxation_settled": true, "thickest_mixed_layer_angstrom": 0.2, "contact_atoms": 74, "contact_atoms_over_3.6_angstrom_from_the_semiconductors": 52, "structure_from_the_learned_potential": {"lattice_angstrom": [[8.308, 0.0, 0.0], [0.0, 8.308, 0.0], [-0.253, 4.094, 41.797]], "species": ["Pd", "Pd", "Pd", "Pd", "Pd", "Pd", "Pd", "Pd", "Ti", "Ti", "Ti", "Ti", "Ti", "Ti", "Ti", "Ti", "As", "As", "As", "As", "Ti", "In", "In", "In", "As", "As", "As", "As", "In", "Ga", "Ga", "Ga", "Ga", "As", "As", "As", "As", "In", "In", "In", "In", "As", "As", "As", "As", "Ga", "Ga", "Ga", "Ga", "As", "As", "As", "As", "In", "In", "In", "In", "As", "As", "As", "As", "Ga", "Ga", "Ga", "Ga", "As", "As", "As", "As", "In", "In", "In", "In", "As", "As", "As", "As", "Ga", "Ga", "Ga", "Ga", "Ti", "As", "As", "As", "As", "Ti", "Ti", "Ti", "Ti", "Ti", "Ti", "Ti", "Ti", "Pd", "Pd", "Pd", "Pd", "Pd", "Pd", "Pd", "Pd", "Ti", "Ti", "Ti", "Ti", "Ti", "Ti", "Ti", "Ti", "Ti", "Ti", "Ti", "Ti", "Ti", "Ti", "Ti", "Ti", "Pd", "Pd", "Pd", "Pd", "Pd", "Pd", "Pd", "Pd", "Ti", "Ti", "Ti", "Ti", "Ti", "Ti", "Ti", "Ti", "Ti", "Ti", "Ti", "Ti", "Ti", "Ti", "Ti", "Ti"], "cartesian_positions_angstrom": [[6.504, 4.138, -15.393], [6.506, 0.016, -15.392], [2.318, 4.138, -15.416], [2.316, 0.018, -15.415], [4.416, 6.232, -15.423], [8.565, 6.233, -15.351], [4.411, 2.078, -15.289], [8.549, 2.078, -15.232], [4.435, 4.163, -13.604], [4.434, 8.3, -13.602], [6.542, 6.231, -13.574], [2.321, 6.233, -13.627], [6.451, 2.078, -13.34], [2.312, 2.079, -13.43], [8.515, 0.01, -13.435], [8.515, 4.151, -13.438], [2.531, 8.281, -11.855], [2.532, 4.186, -11.861], [6.299, 8.18, -11.777], [6.298, 4.286, -11.781], [4.313, 6.233, -11.57], [8.856, 6.237, -11.336], [6.207, 2.082, -10.183], [2.098, 2.083, -10.203], [3.707, 6.233, -8.807], [0.294, 6.238, -8.659], [8.32, 2.085, -8.662], [4.148, 2.083, -8.616], [6.194, 6.234, -9.493], [0.04, 0.031, -7.26], [8.349, 4.137, -7.26], [4.126, -0.068, -7.334], [4.127, 4.233, -7.331], [6.226, 8.29, -5.968], [6.227, 4.173, -5.967], [2.098, 0.004, -5.912], [2.098, 4.15, -5.911], [6.231, 6.231, -4.323], [6.231, 2.077, -4.323], [2.077, 6.231, -4.323], [2.077, 2.077, -4.323], [0.0, 6.231, -2.726], [8.308, 2.077, -2.726], [4.154, 6.231, -2.726], [4.154, 2.077, -2.726], [0.0, 0.0, -1.363], [8.308, 4.154, -1.363], [4.154, 0.0, -1.363], [4.154, 4.154, -1.363], [6.231, 8.308, 0.0], [6.231, 4.154, 0.0], [2.077, 0.0, 0.0], [2.077, 4.154, 0.0], [6.231, 6.231, 1.597], [6.231, 2.077, 1.597], [2.077, 6.231, 1.597], [2.077, 2.077, 1.597], [0.0, 6.231, 3.195], [8.308, 2.077, 3.195], [4.154, 6.231, 3.195], [4.154, 2.077, 3.195], [0.0, 0.0, 4.557], [8.308, 4.154, 4.557], [4.154, 0.0, 4.557], [4.154, 4.154, 4.557], [6.238, 8.291, 5.948], [6.229, 4.143, 5.927], [2.071, -0.016, 5.949], [2.079, 4.144, 5.928], [6.246, 2.07, 7.519], [2.051, 2.072, 7.521], [6.207, 6.203, 7.528], [2.092, 6.204, 7.53], [8.302, 2.431, 9.104], [4.15, 2.015, 9.107], [4.151, 6.174, 9.15], [8.303, 6.207, 9.181], [0.001, 0.146, 9.971], [4.155, 4.076, 10.452], [4.156, 8.257, 10.466], [0.0, 5.859, 11.62], [0.004, 2.122, 11.701], [6.302, 0.149, 11.855], [2.005, 0.144, 11.854], [2.071, 3.948, 11.929], [6.232, 3.952, 11.93], [4.153, 8.268, 13.453], [6.212, 6.211, 13.5], [2.095, 6.208, 13.499], [4.151, 4.134, 13.517], [0.003, 8.128, 13.584], [2.094, 2.002, 13.67], [6.214, 2.006, 13.67], [0.002, 4.155, 13.698], [4.155, 6.186, 15.338], [4.156, 2.024, 15.38], [0.001, 6.18, 15.454], [0.0, 2.0, 15.348], [6.226, 8.232, 15.466], [2.084, 8.231, 15.469], [6.217, 4.114, 15.5], [2.093, 4.113, 15.502], [6.243, 2.014, 17.215], [4.154, 8.247, 17.204], [6.214, 6.18, 17.223], [4.154, 4.104, 17.215], [2.065, 2.014, 17.214], [-0.001, 8.272, 17.224], [2.094, 6.18, 17.225], [-0.001, 4.069, 17.214], [6.229, 4.092, 19.112], [4.153, 2.017, 19.115], [6.224, 8.257, 19.118], [4.154, 6.179, 19.135], [2.077, 4.09, 19.112], [8.309, 2.021, 19.155], [2.082, 8.258, 19.118], [8.307, 6.172, 19.101], [6.233, 6.174, 20.918], [4.153, 4.092, 20.931], [6.224, 2.022, 20.943], [4.153, 8.258, 20.951], [2.074, 6.174, 20.916], [8.308, 4.101, 20.93], [2.083, 2.022, 20.949], [8.308, 8.249, 20.924], [6.231, 4.1, 22.746], [4.156, 2.022, 22.761], [6.235, 8.246, 22.746], [4.153, 6.169, 22.735], [2.077, 4.102, 22.75], [0.0, 2.018, 22.747], [2.073, 8.244, 22.75], [0.0, 6.173, 22.721], [6.243, 6.172, 24.651], [4.157, 4.116, 24.65], [6.246, 2.018, 24.646], [4.158, 8.229, 24.642], [2.063, 6.173, 24.656], [8.304, 4.119, 24.647], [2.067, 2.019, 24.645], [8.305, 8.228, 24.649]]}, "structure_relaxed_in_r2scan": {"lattice_angstrom": [[8.308, 0.0, 0.0], [0.0, 8.308, 0.0], [-0.297, 4.097, 41.782]], "species": ["Pd", "Pd", "Pd", "Pd", "Pd", "Pd", "Pd", "Pd", "Ti", "Ti", "Ti", "Ti", "Ti", "Ti", "Ti", "Ti", "As", "As", "As", "As", "Ti", "In", "In", "In", "As", "As", "As", "As", "In", "Ga", "Ga", "Ga", "Ga", "As", "As", "As", "As", "In", "In", "In", "In", "As", "As", "As", "As", "Ga", "Ga", "Ga", "Ga", "As", "As", "As", "As", "In", "In", "In", "In", "As", "As", "As", "As", "Ga", "Ga", "Ga", "Ga", "As", "As", "As", "As", "In", "In", "In", "In", "As", "As", "As", "As", "Ga", "Ga", "Ga", "Ga", "Ti", "As", "As", "As", "As", "Ti", "Ti", "Ti", "Ti", "Ti", "Ti", "Ti", "Ti", "Pd", "Pd", "Pd", "Pd", "Pd", "Pd", "Pd", "Pd", "Ti", "Ti", "Ti", "Ti", "Ti", "Ti", "Ti", "Ti", "Ti", "Ti", "Ti", "Ti", "Ti", "Ti", "Ti", "Ti", "Pd", "Pd", "Pd", "Pd", "Pd", "Pd", "Pd", "Pd", "Ti", "Ti", "Ti", "Ti", "Ti", "Ti", "Ti", "Ti", "Ti", "Ti", "Ti", "Ti", "Ti", "Ti", "Ti", "Ti"], "cartesian_positions_angstrom": [[6.541, 4.136, -15.41], [6.547, 0.017, -15.409], [2.366, 4.142, -15.438], [2.359, 0.012, -15.437], [4.474, 6.231, -15.211], [8.612, 6.232, -15.344], [4.464, 2.077, -15.291], [8.581, 2.076, -15.179], [4.463, 4.108, -13.601], [4.463, 8.353, -13.602], [6.645, 6.231, -13.603], [2.325, 6.23, -13.603], [6.531, 2.076, -13.281], [2.328, 2.076, -13.397], [8.567, 0.041, -13.357], [8.567, 4.112, -13.361], [2.589, 8.265, -11.859], [2.589, 4.196, -11.859], [6.348, 8.173, -11.8], [6.349, 4.289, -11.8], [4.305, 6.231, -11.652], [8.886, 6.229, -11.323], [6.088, 2.077, -10.225], [1.918, 2.077, -10.3], [3.698, 6.232, -8.805], [0.294, 6.232, -8.655], [8.216, 2.078, -8.643], [4.016, 2.078, -8.652], [6.185, 6.234, -9.532], [0.018, 0.03, -7.262], [8.326, 4.125, -7.262], [4.11, -0.058, -7.36], [4.11, 4.213, -7.359], [6.205, 8.294, -5.955], [6.205, 4.169, -5.955], [2.086, 0.003, -5.904], [2.086, 4.151, -5.904], [6.231, 6.231, -4.323], [6.231, 2.077, -4.323], [2.077, 6.231, -4.323], [2.077, 2.077, -4.323], [0.0, 6.231, -2.726], [8.308, 2.077, -2.726], [4.154, 6.231, -2.726], [4.154, 2.077, -2.726], [0.0, 0.0, -1.363], [8.308, 4.154, -1.363], [4.154, 0.0, -1.363], [4.154, 4.154, -1.363], [6.231, 8.308, 0.0], [6.231, 4.154, 0.0], [2.077, 0.0, 0.0], [2.077, 4.154, 0.0], [6.231, 6.231, 1.597], [6.231, 2.077, 1.597], [2.077, 6.231, 1.597], [2.077, 2.077, 1.597], [0.0, 6.231, 3.195], [8.308, 2.077, 3.195], [4.154, 6.231, 3.195], [4.154, 2.077, 3.195], [0.0, 0.0, 4.557], [8.308, 4.154, 4.557], [4.154, 0.0, 4.557], [4.154, 4.154, 4.557], [6.237, 8.289, 5.937], [6.229, 4.147, 5.919], [2.071, -0.019, 5.937], [2.079, 4.147, 5.919], [6.25, 2.068, 7.525], [2.056, 2.068, 7.525], [6.204, 6.206, 7.549], [2.104, 6.206, 7.549], [8.307, 2.487, 9.089], [4.153, 2.031, 9.11], [4.154, 6.201, 9.165], [8.307, 6.229, 9.185], [0.0, 0.203, 9.909], [4.153, 4.094, 10.492], [4.154, 8.291, 10.521], [-0.002, 5.902, 11.661], [-0.001, 2.141, 11.767], [6.364, 0.124, 11.888], [1.943, 0.124, 11.888], [2.05, 3.944, 11.93], [6.257, 3.944, 11.93], [4.152, 8.236, 13.351], [6.238, 6.199, 13.46], [2.068, 6.199, 13.46], [4.153, 4.148, 13.456], [-0.0, 8.151, 13.694], [2.125, 2.013, 13.66], [6.182, 2.013, 13.66], [-0.0, 4.125, 13.703], [4.153, 6.203, 15.22], [4.154, 2.012, 15.351], [-0.001, 6.166, 15.432], [-0.0, 1.989, 15.291], [6.217, 8.234, 15.499], [2.09, 8.234, 15.499], [6.21, 4.108, 15.522], [2.097, 4.108, 15.523], [6.24, 2.018, 17.205], [4.154, 8.226, 17.198], [6.192, 6.172, 17.21], [4.154, 4.116, 17.22], [2.068, 2.018, 17.204], [-0.0, 8.266, 17.218], [2.115, 6.172, 17.209], [-0.001, 4.074, 17.206], [6.232, 4.09, 19.08], [4.153, 2.011, 19.076], [6.218, 8.254, 19.076], [4.153, 6.18, 19.133], [2.075, 4.091, 19.078], [8.31, 2.022, 19.12], [2.089, 8.253, 19.075], [8.308, 6.166, 19.06], [6.237, 6.172, 20.917], [4.155, 4.095, 20.929], [6.236, 2.018, 20.944], [4.155, 8.248, 20.98], [2.072, 6.172, 20.918], [8.308, 4.096, 20.934], [2.074, 2.018, 20.94], [8.308, 8.248, 20.897], [6.236, 4.104, 22.789], [4.154, 2.027, 22.737], [6.248, 8.241, 22.786], [4.155, 6.166, 22.791], [2.074, 4.103, 22.789], [0.003, 2.015, 22.807], [2.063, 8.242, 22.787], [0.0, 6.176, 22.755], [6.248, 6.173, 24.663], [4.156, 4.08, 24.66], [6.214, 2.019, 24.654], [4.157, 8.267, 24.639], [2.06, 6.173, 24.665], [8.308, 4.124, 24.663], [2.1, 2.019, 24.651], [8.308, 8.222, 24.676]]}}, {"contact_face": "(001)", "contact_strains_percent": [-5.3, -5.3], "area_angstrom2": 86.3, "formula": "As47Ga20In20Pd20Ti60", "electron_barrier_eV": -0.15, "hole_barrier_eV": 0.67, "interface_energy_J_per_m2": 0.28, "rough_electron_barriers_at_the_semiconductors_upper_and_lower_faces_from_the_field_in_its_middle_eV": [-0.04, -0.26], "depth_of_the_deepest_atom_whose_bonding_differs_from_the_bulks_angstrom": 5.8, "k_mesh": [4, 4, 1], "largest_force_eV_per_angstrom": 0.089, "relaxation_settled": true, "thickest_mixed_layer_angstrom": 3.0, "contact_atoms": 80, "contact_atoms_over_3.6_angstrom_from_the_semiconductors": 41, "structure_from_the_learned_potential": {"lattice_angstrom": [[4.154, 8.308, 0.0], [-8.308, 4.154, 0.0], [1.119, -3.359, 40.135]], "species": ["Ti", "Ti", "Ti", "Ti", "Ti", "Ti", "Ti", "Ti", "Ti", "Ti", "As", "Ti", "Ti", "Ti", "Ti", "Ti", "Ti", "Ti", "Ti", "As", "As", "Ti", "As", "As", "As", "Ti", "In", "In", "In", "Ti", "As", "In", "As", "As", "As", "In", "Ga", "Ga", "Ga", "Ga", "Ga", "As", "As", "As", "As", "As", "As", "In", "In", "In", "In", "In", "As", "As", "As", "As", "As", "Ga", "Ga", "Ga", "Ga", "Ga", "As", "As", "As", "As", "As", "In", "In", "In", "In", "In", "As", "As", "As", "As", "As", "Ga", "Ga", "Ga", "Ga", "Ga", "As", "As", "As", "As", "As", "In", "In", "In", "In", "In", "As", "As", "As", "As", "As", "Ga", "Ga", "Ga", "Ga", "Ga", "Ti", "As", "As", "As", "As", "Ti", "Ti", "Ti", "Ti", "Ti", "Ti", "Ti", "Ti", "As", "As", "Ti", "Ti", "Ti", "Ti", "Ti", "Ti", "Ti", "Ti", "Ti", "Ti", "Pd", "Pd", "Pd", "Pd", "Pd", "Pd", "Pd", "Pd", "Pd", "Pd", "Ti", "Ti", "Ti", "Ti", "Ti", "Ti", "Ti", "Ti", "Ti", "Ti", "Ti", "Ti", "Ti", "Ti", "Ti", "Ti", "Ti", "Ti", "Ti", "Ti", "Pd", "Pd", "Pd", "Pd", "Pd", "Pd", "Pd", "Pd", "Pd", "Pd"], "cartesian_positions_angstrom": [[-1.159, 8.263, -15.469], [-2.026, 2.605, -15.529], [-1.537, 5.373, -15.45], [1.378, 4.958, -15.44], [1.799, 7.998, -15.388], [-3.723, 11.616, -15.067], [-4.306, 5.759, -15.314], [-0.67, 11.107, -15.355], [-4.045, 8.69, -15.298], [-7.442, 6.221, -15.046], [0.148, 6.696, -13.878], [-3.133, 3.948, -13.371], [-2.387, 9.849, -13.475], [-5.856, 4.464, -13.458], [-5.563, 7.407, -13.404], [0.33, 9.252, -13.299], [-2.384, 6.938, -13.2], [-0.237, 4.223, -13.289], [-5.717, 10.282, -13.251], [-1.321, 1.822, -13.323], [-3.698, 11.657, -12.306], [-7.558, 5.868, -11.724], [-1.823, 4.98, -11.352], [-1.311, 8.721, -11.321], [1.428, 4.322, -11.378], [0.099, 6.582, -11.223], [-4.43, 5.713, -11.268], [2.294, 8.514, -10.984], [-4.118, 8.806, -11.118], [-1.508, 11.294, -10.828], [-2.674, 13.301, -9.358], [-0.931, 2.823, -9.562], [-3.75, 2.277, -8.883], [-4.686, 6.041, -8.615], [0.638, 6.357, -8.724], [-2.223, 10.048, -8.351], [-4.052, 4.102, -7.248], [-4.516, 8.196, -7.32], [0.11, -0.141, -7.421], [-0.085, 4.291, -7.459], [0.273, 8.421, -7.444], [3.289, 6.082, -8.781], [-6.18, 4.087, -5.92], [1.859, 4.12, -5.88], [2.222, 8.366, -5.956], [-2.023, 4.216, -5.915], [-2.102, 8.33, -6.125], [-2.077, 10.385, -4.323], [-6.231, 6.231, -4.323], [2.077, 6.231, -4.323], [-2.077, 2.077, -4.323], [-2.077, 6.231, -4.323], [-4.154, 2.077, -2.726], [-4.154, 6.231, -2.726], [-4.154, 10.385, -2.726], [0.0, 2.077, -2.726], [0.0, 6.231, -2.726], [-4.154, 4.154, -1.363], [-4.154, 8.308, -1.363], [0.0, 0.0, -1.363], [0.0, 4.154, -1.363], [0.0, 8.308, -1.363], [-6.231, 4.154, 0.0], [2.077, 4.154, 0.0], [2.077, 8.308, 0.0], [-2.077, 4.154, 0.0], [-2.077, 8.308, 0.0], [-2.077, 10.385, 1.597], [-6.231, 6.231, 1.597], [2.077, 6.231, 1.597], [-2.077, 2.077, 1.597], [-2.077, 6.231, 1.597], [-4.154, 2.077, 3.195], [-4.154, 6.231, 3.195], [-4.154, 10.385, 3.195], [0.0, 2.077, 3.195], [0.0, 6.231, 3.195], [-4.154, 4.154, 4.557], [-4.154, 8.308, 4.557], [0.0, 0.0, 4.557], [0.0, 4.154, 4.557], [0.0, 8.308, 4.557], [-6.232, 4.148, 5.936], [2.088, 4.166, 5.942], [2.086, 8.297, 5.904], [-2.088, 4.138, 5.94], [-2.084, 8.342, 5.932], [-2.063, 6.249, 7.488], [-2.133, 2.031, 7.523], [-6.18, 6.232, 7.524], [2.144, 6.26, 7.536], [-2.104, 10.412, 7.574], [-0.001, 1.925, 9.056], [0.033, 6.433, 9.075], [-0.047, 10.256, 9.177], [-4.104, 6.23, 9.169], [-4.156, 10.119, 9.228], [0.119, 4.211, 9.935], [-3.849, 4.093, 10.26], [-0.417, 8.293, 10.798], [-4.119, 8.131, 10.806], [-4.22, 11.11, 11.426], [-0.312, 1.984, 11.597], [-1.748, 4.117, 11.626], [1.954, 8.619, 11.719], [1.772, 3.553, 11.754], [-4.773, 4.077, 12.59], [-2.846, 2.376, 13.424], [-5.01, 8.835, 13.424], [0.257, 7.823, 13.533], [-2.86, 5.604, 13.546], [0.043, 4.587, 13.583], [-2.322, 10.917, 13.638], [-6.15, 5.931, 13.629], [3.281, 7.692, 13.788], [-2.467, 8.266, 14.013], [-0.378, 2.02, 14.224], [-4.555, 4.097, 15.309], [1.638, 6.158, 15.479], [-4.222, 7.0, 15.554], [-1.203, 6.557, 15.58], [-0.798, 9.545, 15.583], [-1.733, 3.766, 15.646], [-3.785, 9.912, 15.682], [1.962, 9.1, 15.709], [-7.408, 4.496, 15.746], [1.266, 3.366, 15.759], [-5.404, 8.698, 17.524], [-5.8, 5.761, 17.443], [-2.036, 11.167, 17.401], [-2.504, 8.251, 17.46], [-0.01, 4.954, 17.529], [-0.445, 2.051, 17.541], [3.274, 7.439, 17.407], [-2.952, 5.371, 17.392], [-3.343, 2.488, 17.47], [0.386, 7.821, 17.46], [-4.152, 7.008, 19.25], [-4.586, 4.124, 19.232], [-0.85, 9.516, 19.196], [-1.291, 6.604, 19.231], [1.253, 3.266, 19.292], [-7.473, 4.498, 19.264], [-3.729, 9.952, 19.239], [-1.71, 3.72, 19.287], [2.046, 9.087, 19.287], [1.652, 6.213, 19.302], [-5.356, 8.678, 21.145], [-5.776, 5.733, 21.184], [-2.042, 11.129, 21.183], [-2.479, 8.289, 21.164], [-0.052, 4.977, 21.146], [-0.424, 2.026, 21.134], [3.34, 7.423, 21.171], [-2.948, 5.386, 21.197], [-3.419, 2.461, 21.155], [0.312, 7.883, 21.171], [1.629, 6.19, 22.84], [1.258, 3.294, 22.845], [-7.443, 4.51, 22.911], [-3.708, 9.944, 23.027], [-1.334, 6.647, 23.08], [-1.695, 3.686, 22.876], [2.025, 9.11, 22.821], [-4.152, 7.069, 23.012], [-4.584, 4.036, 23.128], [-0.9, 9.516, 23.247]]}, "structure_relaxed_in_r2scan": {"lattice_angstrom": [[4.154, 8.308, 0.0], [-8.308, 4.154, 0.0], [1.129, -3.406, 40.136]], "species": ["Ti", "Ti", "Ti", "Ti", "Ti", "Ti", "Ti", "Ti", "Ti", "Ti", "As", "Ti", "Ti", "Ti", "Ti", "Ti", "Ti", "Ti", "Ti", "As", "As", "Ti", "As", "As", "As", "Ti", "In", "In", "In", "Ti", "As", "In", "As", "As", "As", "In", "Ga", "Ga", "Ga", "Ga", "Ga", "As", "As", "As", "As", "As", "As", "In", "In", "In", "In", "In", "As", "As", "As", "As", "As", "Ga", "Ga", "Ga", "Ga", "Ga", "As", "As", "As", "As", "As", "In", "In", "In", "In", "In", "As", "As", "As", "As", "As", "Ga", "Ga", "Ga", "Ga", "Ga", "As", "As", "As", "As", "As", "In", "In", "In", "In", "In", "As", "As", "As", "As", "As", "Ga", "Ga", "Ga", "Ga", "Ga", "Ti", "As", "As", "As", "As", "Ti", "Ti", "Ti", "Ti", "Ti", "Ti", "Ti", "Ti", "As", "As", "Ti", "Ti", "Ti", "Ti", "Ti", "Ti", "Ti", "Ti", "Ti", "Ti", "Pd", "Pd", "Pd", "Pd", "Pd", "Pd", "Pd", "Pd", "Pd", "Pd", "Ti", "Ti", "Ti", "Ti", "Ti", "Ti", "Ti", "Ti", "Ti", "Ti", "Ti", "Ti", "Ti", "Ti", "Ti", "Ti", "Ti", "Ti", "Ti", "Ti", "Pd", "Pd", "Pd", "Pd", "Pd", "Pd", "Pd", "Pd", "Pd", "Pd"], "cartesian_positions_angstrom": [[-1.172, 8.291, -15.468], [-2.069, 2.654, -15.513], [-1.568, 5.412, -15.446], [1.369, 5.033, -15.435], [1.8, 8.012, -15.37], [-3.788, 11.707, -14.972], [-4.306, 5.81, -15.277], [-0.684, 11.183, -15.381], [-4.059, 8.75, -15.3], [-7.421, 6.258, -15.093], [0.108, 6.712, -13.862], [-3.192, 3.968, -13.329], [-2.364, 9.877, -13.516], [-5.863, 4.496, -13.442], [-5.579, 7.476, -13.403], [0.313, 9.324, -13.322], [-2.412, 7.004, -13.16], [-0.27, 4.184, -13.348], [-5.762, 10.329, -13.187], [-1.242, 1.64, -13.436], [-3.662, 11.591, -12.177], [-7.525, 5.868, -11.758], [-1.838, 4.971, -11.355], [-1.269, 8.734, -11.322], [1.338, 4.289, -11.358], [0.101, 6.575, -11.181], [-4.459, 5.769, -11.29], [2.298, 8.516, -10.93], [-4.13, 8.821, -11.166], [-1.371, 11.32, -10.869], [-2.635, 13.263, -9.354], [-0.844, 2.812, -9.611], [-3.75, 2.273, -8.826], [-4.659, 6.01, -8.603], [0.583, 6.388, -8.683], [-2.237, 9.902, -8.534], [-4.064, 4.085, -7.197], [-4.517, 8.162, -7.285], [0.147, -0.181, -7.443], [-0.097, 4.278, -7.47], [0.26, 8.438, -7.4], [3.292, 6.011, -8.748], [-6.188, 4.096, -5.896], [1.838, 4.122, -5.866], [2.243, 8.355, -5.948], [-2.023, 4.204, -5.894], [-2.124, 8.319, -6.088], [-2.077, 10.385, -4.323], [-6.231, 6.231, -4.323], [2.077, 6.231, -4.323], [-2.077, 2.077, -4.323], [-2.077, 6.231, -4.323], [-4.154, 2.077, -2.726], [-4.154, 6.231, -2.726], [-4.154, 10.385, -2.726], [0.0, 2.077, -2.726], [0.0, 6.231, -2.726], [-4.154, 4.154, -1.363], [-4.154, 8.308, -1.363], [0.0, 0.0, -1.363], [0.0, 4.154, -1.363], [0.0, 8.308, -1.363], [-6.231, 4.154, 0.0], [2.077, 4.154, 0.0], [2.077, 8.308, 0.0], [-2.077, 4.154, 0.0], [-2.077, 8.308, 0.0], [-2.077, 10.385, 1.597], [-6.231, 6.231, 1.597], [2.077, 6.231, 1.597], [-2.077, 2.077, 1.597], [-2.077, 6.231, 1.597], [-4.154, 2.077, 3.195], [-4.154, 6.231, 3.195], [-4.154, 10.385, 3.195], [0.0, 2.077, 3.195], [0.0, 6.231, 3.195], [-4.154, 4.154, 4.557], [-4.154, 8.308, 4.557], [0.0, 0.0, 4.557], [0.0, 4.154, 4.557], [0.0, 8.308, 4.557], [-6.234, 4.152, 5.926], [2.087, 4.177, 5.924], [2.089, 8.306, 5.888], [-2.085, 4.144, 5.922], [-2.085, 8.349, 5.922], [-2.071, 6.246, 7.486], [-2.123, 2.044, 7.507], [-6.173, 6.244, 7.507], [2.156, 6.271, 7.525], [-2.098, 10.416, 7.577], [0.005, 1.926, 9.028], [0.039, 6.431, 9.046], [-0.024, 10.244, 9.15], [-4.117, 6.246, 9.152], [-4.151, 10.162, 9.228], [0.16, 4.229, 9.947], [-3.865, 4.088, 10.246], [-0.436, 8.286, 10.81], [-4.083, 8.163, 10.821], [-4.202, 11.256, 11.42], [-0.347, 2.02, 11.566], [-1.76, 4.162, 11.601], [1.947, 8.636, 11.756], [1.774, 3.524, 11.76], [-4.75, 4.054, 12.57], [-2.816, 2.398, 13.404], [-5.018, 8.813, 13.448], [0.254, 7.822, 13.542], [-2.847, 5.615, 13.519], [0.048, 4.592, 13.589], [-2.314, 10.87, 13.592], [-6.156, 5.891, 13.598], [3.29, 7.638, 13.829], [-2.459, 8.246, 13.993], [-0.385, 2.017, 14.227], [-4.549, 4.082, 15.301], [1.619, 6.134, 15.482], [-4.205, 6.96, 15.56], [-1.231, 6.557, 15.574], [-0.809, 9.548, 15.572], [-1.736, 3.775, 15.658], [-3.761, 9.879, 15.676], [1.955, 9.112, 15.742], [-7.385, 4.498, 15.763], [1.284, 3.348, 15.738], [-5.425, 8.679, 17.552], [-5.784, 5.766, 17.503], [-2.052, 11.176, 17.433], [-2.518, 8.246, 17.487], [-0.011, 4.963, 17.541], [-0.43, 2.046, 17.541], [3.29, 7.399, 17.328], [-2.938, 5.347, 17.49], [-3.356, 2.476, 17.52], [0.405, 7.817, 17.477], [-4.158, 7.025, 19.289], [-4.595, 4.116, 19.238], [-0.848, 9.503, 19.204], [-1.269, 6.599, 19.236], [1.244, 3.272, 19.321], [-7.494, 4.5, 19.289], [-3.744, 9.96, 19.27], [-1.686, 3.697, 19.307], [2.066, 9.071, 19.312], [1.664, 6.215, 19.326], [-5.366, 8.676, 21.161], [-5.785, 5.724, 21.18], [-2.038, 11.129, 21.16], [-2.459, 8.278, 21.152], [-0.052, 4.983, 21.162], [-0.421, 2.03, 21.16], [3.336, 7.427, 21.208], [-2.938, 5.376, 21.167], [-3.414, 2.456, 21.132], [0.319, 7.884, 21.17], [1.629, 6.194, 22.849], [1.278, 3.29, 22.848], [-7.437, 4.481, 22.915], [-3.726, 9.911, 22.976], [-1.336, 6.66, 23.152], [-1.71, 3.699, 22.847], [2.028, 9.125, 22.805], [-4.129, 7.051, 22.963], [-4.583, 4.043, 23.196], [-0.91, 9.513, 23.296]]}}], "notes_on_the_results": {"notes": ["in cells 1, 2 and 3 the two interfaces together are rich in the semiconductor's anions, as the search could choose among a face's endings and add atoms; a real contact with fewer to draw on could have another barrier", "at electron barriers under 0.17 eV the Fermi level is inside r²SCAN's own conduction band, whose electrons may hold the barrier up", "in 2 of its 3 cells the two crystals have mixed, so the interface isn't abrupt: the barrier there is that of the mixed layer found, and not of the contact's own crystal and face, and the interface energy includes the heat of that reaction, as far as this thin cell and short search let it go", "the search could add or remove atoms at the chemical potentials given, as if from a reservoir, and the interface energy includes what that gained; had the two crystals been their only source, with pure elements left over or the alloy's proportions shifted, the same cells would give 0.83 J/m², or less if those elements reacted in turn", "along (001) this ordered alloy is a stack of pure planes, and the search tried only three of each face's four endings, so which parent compound's layer meets the contact, and a surplus of up to a plane, may come from that limit or from only a slight preference", "the calculated gap is 0.2 to 0.4 eV narrower than the measured one"]}, "run_times": ["structure search with the learned potential PET-MAD, 3 runs (142 to 167 atoms): 563 to 703 s each on 16 vCPUs (Intel Xeon).", "r²SCAN relaxation in our DFT code, 3 runs (142 to 167 atoms): 218 to 309 s each on 16 vCPUs (AMD EPYC).", "r²SCAN single point in our DFT code (158 atoms): 449 s on 60 vCPUs (AMD EPYC).", "r²SCAN single point in our DFT code, 2 runs (142 to 167 atoms): 199 to 229 s each on 60 vCPUs (AMD EPYC, Intel Xeon)."]}